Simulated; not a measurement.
{"formula": "Cs2TiP4O13", "space_group": "P-1", "property": "Bader charges", "method": {"name": "r²SCAN, with Bader's analysis of the density", "program": "our DFT code", "known_error": "In our tests on over 100 crystals, our DFT code's and VASP's mean charges of an element differed by 0.01 e in the median, and by about 0.3 e at most, in perchlorates, where our DFT code's match a calculation with all the electrons."}, "notes": ["Sites are numbered by element in the order of the structure's list, and are given only where an element's atoms differ by 0.05 e or more.", "A Bader charge is not an oxidation state: in a salt it's usually smaller, and in an alloy it also counts how the atoms share the space.", "Our own script averages the atoms' charges, and gives any maximum of the density on a bond between two like atoms of a non-metal or metalloid to those atoms.", "The remaining notes are on the crystal's structure and ground state.", "In a wide-gap oxide of Ti, V, Nb, Ta, Mo or W, the gap in r²SCAN is typically 0 to 15% below the measured edge of absorption, by our tests."], "values": {"mean_charges_e": {"Cs": 0.92, "Ti": 2.46, "P": 3.87, "O": -1.52}, "charges_of_unlike_sites_e": {"O1": -1.61, "O2": -1.47, "O3": -1.47, "O4": -1.46, "O5": -1.48, "O6": -1.53, "O7": -1.55, "O8": -1.54, "O9": -1.46, "O10": -1.46, "O11": -1.6, "O12": -1.55, "O13": -1.6}, "mean_basin_volumes_Å3": {"Cs": 36.6, "Ti": 6.8, "P": 2.9, "O": 16.8}}, "structure": {"cell": {"a": 5.151, "b": 8.012, "c": 15.839, "alpha": 84.51, "beta": 84.09, "gamma": 80.34}, "sites": [["Cs", "2i", 0.1771, 0.2449, 0.4886], ["Cs", "2i", 0.231, 0.1977, 0.9702], ["Ti", "2i", 0.0543, 0.4363, 0.2398], ["P", "2i", 0.1663, 0.9114, 0.695], ["P", "2i", 0.1845, 0.8207, 0.2134], ["P", "2i", 0.3768, 0.7272, 0.8511], ["P", "2i", 0.4793, 0.5939, 0.3367], ["O", "2i", 0.0134, 0.0981, 0.711], ["O", "2i", 0.0387, 0.2078, 0.2917], ["O", "2i", 0.0644, 0.6692, 0.1925], ["O", "2i", 0.2118, 0.5925, 0.8328], ["O", "2i", 0.2245, 0.4735, 0.673], ["O", "2i", 0.2386, 0.9429, 0.1413], ["O", "2i", 0.2887, 0.8091, 0.9312], ["O", "2i", 0.3133, 0.9209, 0.6106], ["O", "2i", 0.3223, 0.4602, 0.3117], ["O", "2i", 0.3296, 0.3507, 0.1544], ["O", "2i", 0.3513, 0.8688, 0.7706], ["O", "2i", 0.38, 0.66, 0.4199], ["O", "2i", 0.4423, 0.7462, 0.2601]], "relaxed_in": "r²SCAN", "starting_structure": "a measured one from the Crystallography Open Database"}, "ground_state": {"method": "r²SCAN", "program": "our DFT code", "energy_above_hull_meV_per_atom": 0, "magnetic_order": "none"}, "notes_on_the_results": {"notes": ["The basins leave out 3% of the cell, where the density is under 0.001 electrons per bohr³."]}, "run_times": {"this_property": ["Our DFT code, r²SCAN single point with Bader charges (40 atoms, 80 k-points): 52 s on 16 vCPUs (AMD EPYC)."]}}